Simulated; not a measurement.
{"formula": "Ta3Mo3N4", "space_group": "P4mm", "property": "orbital make-up of the electronic states", "method": {"name": "r²SCAN, with Löwdin's projections of the states", "program": "our DFT code", "known_error": "In our tests on 61 crystals, our DFT code and VASP agreed within 0.05 eV on a centre and 1 point on a share nine times in ten, but another choice of orbitals often changes a share by 10 to 60% of itself, and typically moves a centre by 0.1 eV, or by 0.3 for an early metal's d and 0.7 for a metal's p."}, "notes": ["Our DFT code projects the states on free atoms' orbitals, made orthogonal by Löwdin's method, and our own script averages over energy, so counts and shares are approximate.", "A shell's centre is the mean energy of the middle 80% of its filled states, over all its element's atoms, and its marks are the means around their 10% and 90% points. Its count includes its share of the bonds, so a formally empty shell has one too.", "What a shell has below the lowest energy that is counted, as in the 2s bands of N, O and F, is left out, so its count can be short.", "Energies are from the Fermi level, and states are counted down to −12 eV. A shell may have gaps between its marks, so its centre is a mean and needn't be a level. Weight in a distant band can pull a mark far out, and the centre too.", "Densities of states are of both spins, and are converged to about 5%, except beside narrow peaks and in dips. Those at the Fermi level are averaged over about 0.1 eV, so beside a steep edge they take in its tail.", "The rest of the states lies in shells that aren't named, such as most elements' outer s, or in no orbital, as between the atoms. Most metals' empty p shells aren't projected on, so their neighbours' counts and shares take in part of that weight.", "These states are calculated without spin–orbit coupling, which would split Ta 5d."], "values": {"filled_shells": {"Ta 5d": {"electrons_per_atom": 3.3, "centre_eV": -4.18, "lower_mark_eV": -7.7, "upper_mark_eV": -1.0}, "Mo 4d": {"electrons_per_atom": 4.9, "centre_eV": -3.04, "lower_mark_eV": -6.7, "upper_mark_eV": -0.7}, "N 2p": {"electrons_per_atom": 4.1, "centre_eV": -6.17, "lower_mark_eV": -8.2, "upper_mark_eV": -3.1}}, "states_at_the_fermi_level_per_eV_per_atom": 0.3, "mean_states_per_eV_per_atom_in_ranges_from_the_fermi_level": {"−1.5 to 0 eV": 0.41, "−0.3 to 0 eV": 0.3, "0 to 0.3 eV": 0.26, "0 to 1.5 eV": 0.44}, "shares_at_the_fermi_level_percent": {"Mo 4d": 56, "Ta 5d": 29, "N 2p": 10, "the rest": 5}, "states_at_the_fermi_level_per_eV_per_atom_of_its_element": {"Ta 5d": 0.29, "Mo 4d": 0.55, "N 2p": 0.078}}, "structure": {"cell": {"a": 3.029, "c": 12.614}, "sites": [["Ta", "1a", 0, 0, 0], ["Ta", "1a", 0, 0, 0.2928], ["Ta", "1b", 0.5, 0.5, 0.5012], ["Mo", "1a", 0, 0, 0.6521], ["Mo", "1b", 0.5, 0.5, 0.1471], ["Mo", "1b", 0.5, 0.5, 0.794], ["N", "1a", 0, 0, 0.4731], ["N", "1a", 0, 0, 0.8213], ["N", "1b", 0.5, 0.5, 0.3242], ["N", "1b", 0.5, 0.5, 0.9701]], "relaxed_in": "r²SCAN", "starting_structure": "a calculated one from the Materials Project"}, "ground_state": {"method": "r²SCAN", "program": "our DFT code", "energy_above_hull_meV_per_atom": 62, "magnetic_order": "none"}, "notes_on_the_results": {"notes": ["Within 1.5 eV of the Fermi level the density of states, per eV and atom and averaged over about 0.1 eV, is highest (0.72) at the upper end of that range. Within 1.5 eV of the Fermi level it is lowest (0.21) at +0.20 eV."]}, "run_times": {"this_property": ["Our DFT code, r²SCAN single point with density of states (10 atoms, 432 k-points, 2,904-point k-mesh for the density of states): 27 s on 16 vCPUs (AMD EPYC)."]}}